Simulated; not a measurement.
{"formula": "Ba2ScF8", "space_group": "C2/m", "property": "magnetocrystalline anisotropy and orbital moments", "method": {"name": "r²SCAN with spin–orbit coupling, by second variation with a local stand-in for r²SCAN's exchange–correlation kernel in the spins' response", "program": "dft", "known_error": "Our tests hardly cover such a crystal, and so don't give its error."}, "notes": ["These values belong to the calculated collinear order, which may well not be the real one, and another order would have others.", "Orbital moments are means over a site's atoms, within atomic spheres, in second variation, and positive where parallel to the atom's spin.", "The finest k-mesh has 800 points, with 99 empty bands and a smearing of 0.05 eV.", "The anisotropy is for 0 K, and includes the dipolar energy. We haven't tested the orbital moments against measurements.", "An element's sites are numbered as they come in the structure.", "The remaining notes are on the crystal's structure and ground state.", "Where the moments lie on non-metals, the gap in r²SCAN can be far narrower than a hybrid functional's.", "r²SCAN can choose the wrong magnetic order, or give one to a crystal that really has none."], "caution": "Some of these results are doubtful; see the notes after them.", "values": {"anisotropy_constant_MJ_per_m3": 0.023, "anisotropy_energy_meV_per_magnetic_atom": 0.012, "easy_axis": "[0.01 0 1]", "hard_axis": "b", "direction_is_clear_of_the_known_error": false, "spin_magnetisation_T": 0.07, "orbital_moments_μB": {"spins along [0.01 0 1]": {"F4": 0.0}, "spins along [1 0 0.90]": {"F4": 0.004}}}, "structure": {"cell": {"a": 15.322, "b": 4.324, "c": 5.323, "beta": 109.93}, "sites": [["Ba", "4i", 0.3272, 0, 0.317], ["Sc", "2a", 0, 0, 0], ["F", "4i", 0.0843, 0, 0.3795], ["F", "4i", 0.1173, 0, 0.9175], ["F", "4i", 0.2773, 0, 0.7526], ["F", "4i", 0.4963, 0, 0.1748]], "relaxed_in": "r²SCAN", "starting_structure": "a calculated one from the Alexandria database"}, "ground_state": {"method": "r²SCAN", "program": "dft", "energy_above_hull_meV_per_atom": 111, "magnetic_order": "ferromagnetic", "kind_of_order_is_decided_in_this_method": false}, "notes_on_the_results": {"notes": ["These values may be far off, even in sign, since it is an insulator in which F's moment isn't that of a d shell.", "Spin–orbit coupling is added to the collinear state by second variation. In r²SCAN the spin moments within atomic spheres are F4 0.46 μB. Without spin–orbit coupling, and on a rough k-mesh, the gap is about 0.4 eV.", "The easiest direction comes out as [0.01 0 1]. Spins along [1 0 0.90] cost 0.0119 meV per magnetic atom more, and along b, the hardest, 0.0123. The barrier between the first two is K = 0.0230 MJ/m³. K is less than semilocal functionals usually miss by in an insulator, so which direction is easier isn't settled.", "In meV per magnetic atom, the energy along [1 0 0.90] less that along [0.01 0 1] is made of +0.0080 from spin–orbit coupling in second variation and +0.0039 from the dipolar fields of every atom's moment, an anion's too (without a sample's shape). Half the change in each element's spin–orbit energy is Ba +0.0030, Sc +0.0001, F +0.0046. That splits what two elements cause together equally between them, and would add up to the first part if second order were exact.", "The anisotropy field 2|K|/M would be 0.82 T and the hardness 2.42, but no field, magnetic hardness or energy product is given as a value, since K's sign isn't settled.", "The remaining notes are on the crystal's structure and ground state.", "The magnetic order is undecided, since the lowest states are too close to rank with confidence.", "The gap depends on the order: in r²SCAN and on the same k-points, another state, with opposed spins and no net moment, has a gap that is 0.15 eV wider."]}, "run_times": {"this_property": ["r²SCAN single point with force-theorem magnetic anisotropy, 2 runs (11 atoms, 100 k-points, spin-polarised): 13 s and 70 s (800-point k-mesh for the non-self-consistent bands) on 16 vCPUs (AMD EPYC).", "pymatgen, Ewald sums of magnetic dipoles: 1 s on 4 vCPUs (AMD EPYC).", "Together these used 22 vCPU-minutes."]}}